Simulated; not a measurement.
{"formula": "Ni2Fe3Cr(PO4)6", "space_group": "R3", "property": "band gap and magnetic moments under pressure", "method": {"name": "r²SCAN+U (U = 2.4 eV on Ni, 2.5 eV on Fe and 1 eV on Cr), from cells of slightly less and more volume with the shape and atoms relaxed, at 0 K", "program": "dft", "known_error": "In our tests of r²SCAN on nine mostly stiff crystals without moments, the gap's dE/d ln V was on average 1.0 eV from the measured one and its dE/dP 7 meV per GPa, though a soft crystal's error per GPa can be many times that, and those tests say nothing of a magnet's slopes."}, "notes": ["The remaining notes are on the crystal's structure and ground state.", "In our tests on oxides, the gap in r²SCAN with a U missed measured ones by 0.5 eV on average, and was about as often too wide as too narrow.", "r²SCAN+U can choose the wrong magnetic order, or give one to a crystal that really has none."], "caution": "The crystal's structure or ground state is in some doubt; see the notes after the results.", "structure": {"cell": {"a": 8.515, "c": 20.294}, "sites": [["Ni", "3a", 0, 0, -0.0005], ["Ni", "3a", 0, 0, 0.5003], ["Fe", "3a", 0, 0, 0.1427], ["Fe", "3a", 0, 0, 0.3557], ["Fe", "3a", 0, 0, 0.642], ["Cr", "3a", 0, 0, 0.8562], ["P", "9b", 0.0387, 0.369, 0.9149], ["P", "9b", 0.0401, 0.6684, 0.4153], ["O", "9b", -0.0068, 0.1964, 0.3109], ["O", "9b", 0.0095, 0.8186, 0.8111], ["O", "9b", 0.0103, 0.1721, 0.9211], ["O", "9b", 0.0232, 0.8371, 0.428], ["O", "9b", 0.1455, 0.4602, 0.8535], ["O", "9b", 0.1466, 0.6834, 0.3544], ["O", "9b", 0.1646, 0.4838, 0.2396], ["O", "9b", 0.1668, 0.685, 0.7402]], "relaxed_in": "r²SCAN+U (U = 2.4 eV on Ni, 2.5 eV on Fe and 1 eV on Cr)", "starting_structure": "a calculated one from the Materials Project"}, "values": {"gap_slope_with_pressure_meV_per_GPa": 26.1, "gap_slope_with_log_volume_eV": -3.71, "least_direct_gap_slope_with_log_volume_eV": -3.71, "log_moment_slope_with_log_volume": 0.24, "hydrostatic_bulk_modulus_GPa": 142}, "ground_state": {"method": "r²SCAN+U", "program": "dft", "energy_above_hull_meV_per_atom": 42, "band_gap_eV": 0.34, "magnetic_order": "ferrimagnetic", "kind_of_order_is_decided_in_this_method": false}, "notes_on_the_results": {"notes": ["With 1% less and more volume (steps of 0.01 in ln V), and the shape and atoms relaxed, in the same magnetic order, the pressure changes by +1.45 and −1.39 GPa, which is a bulk modulus of 142 GPa. Each 1% of volume changes a by 0.28% and c by 0.44%.", "The r²SCAN+U gap changes by +38 meV when squeezed and by −36 meV when stretched, so dE/d ln V is −3.71 eV and dE/dP is 26.1 meV per GPa.", "The gap stays direct, so the least direct gap has nearly the same slope.", "The integral of the spin density's size, which is 0.58 μB per atom, changes by −0.23% when squeezed and by +0.24% when stretched, so d ln m/d ln V is 0.24. The net moment doesn't change.", "The remaining notes are on the crystal's structure and ground state.", "The magnetic order is undecided, since the lowest states are too close to rank with confidence.", "The gap depends on the order: in r²SCAN+U and on the same k-points, another state, with opposed spins and no net moment, has a gap that is 0.05 eV wider."]}, "run_times": {"this_property": ["r²SCAN+U relaxation in a fixed cell, 5 runs (36 atoms, 98 k-points, spin-polarised): from 45 s (2 steps) to 2.3 min (6 steps) on 16 vCPUs (AMD EPYC), summing to 7.6 min.", "r²SCAN+U single point with band energies, 3 runs (36 atoms, 98 k-points, spin-polarised): from 45 s (bands at 16 k-points) to 60 s (bands at 31 k-points) on 16 vCPUs (AMD EPYC), summing to 2.6 min.", "Together these used 2.7 vCPU-hours."]}}